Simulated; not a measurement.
{"formula": "Ti3GeC2", "space_group": "P6_3/mmc", "property": "vacancy", "of": {"defect": "Ti vacancy", "site": ["Ti", "4f", "1/3", "2/3", 0.1328], "charge": 0}, "method": {"name": "r²SCAN supercell, relaxed in a fixed cell", "program": "dft", "known_error": "In 25 pure metals the vacancy's energy was 0.3 eV from the measured one on average and up to 1.1 eV off; no alloy or metallic compound was checked, and of magnetic compounds only two oxides, whose O vacancies were 0.3 and 0.9 eV too high."}, "notes": ["It is in a supercell of 108 atoms that repeats every 9.3 Å.", "In the compound the chemical potential of Ti is at most its element's, and wherever it is lower, the vacancy costs less by as much.", "An element's sites are numbered in the order in which the structure lists them."], "values": {"formation_energy_with_its_atom_put_in_its_element_eV": 4.8, "the_same_with_no_atom_moved_eV": 5.2, "element_as": "ω-Ti (space group P6/mmm, lower in r²SCAN than its usual form)", "change_of_net_moment_muB": 0.0}, "structure": {"cell": {"a": 3.09, "c": 17.803}, "sites": [["Ti", "2a", 0, 0, 0], ["Ti", "4f", "1/3", "2/3", 0.1328], ["Ge", "2b", 0, 0, 0.25], ["C", "4f", "1/3", "2/3", 0.572]], "relaxed_in": "r²SCAN", "starting_structure": "a calculated one from the Materials Project"}, "ground_state": {"method": "r²SCAN", "program": "dft", "energy_above_hull_meV_per_atom": 0, "magnetic_order": "none"}, "notes_on_the_results": {"notes": ["Of the sites that DFT relaxed, the cheapest is Ti2. The energy with no atom moved is rough, since it adds the gain by relaxing as found on the relaxation's coarser k-points.", "Relaxing moves the nearest atoms: 3 C by 0.06 Å outwards.", "The final run's finer k-points raised the vacancy's energy by 0.13 eV, which is included. A learned potential (PET-OMat) gave DFT its first guesses, and found no other low minimum by pushing the atoms around this vacancy. Two further starting structures for DFT had two opposite C inside the vacancy as a dimer, which published calculations find lowest in rock-salt carbides of Ti, Zr, Hf and V, though not of Nb or Ta (Smirnova et al., arXiv:2310.04841). Those gave no lower form. Also relaxed: Ti1 from its first guess, 2.39 eV higher (its largest move is C's 0.09 Å); Ti1 from a starting structure with a dimer, 6.61 eV higher (its largest move is C's 2.10 Å and its shortest new contact is C–C at 1.56 Å); Ti1 from a starting structure with a dimer, 6.79 eV higher (its largest move is C's 2.32 Å and its shortest new contact is C–C at 1.51 Å). That comparison is only on the relaxation's coarser k-points."]}, "run_times": {"this_property": ["The learned potential PET-OMat, relaxations of a supercell with a vacancy (107 atoms, 2 defect positions): 31 s on 16 vCPUs (Intel Xeon).", "r²SCAN relaxation in a fixed cell, 5 runs (18 k-points): from 41 s (107 atoms, 4 steps) to 80 s (107 atoms, 7 steps) on 16 vCPUs (AMD EPYC), summing to 5.4 min.", "r²SCAN single point, 12 runs: from 8 s (12 atoms, 1,764 k-points) to 3.6 min (107 atoms, 196 k-points) on 16 vCPUs (AMD EPYC), summing to 15 min.", "r²SCAN single point (12 atoms, 162 k-points): 6 s on 4 vCPUs (AMD EPYC).", "Together these used 5.7 vCPU-hours.", "Its runs, timed or not, include those on the perfect crystal, but not any shared ones behind its element's energy."]}}